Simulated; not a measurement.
{"formula": "TaCr3Pt12", "space_group": "P4/mmm", "property": "magnetic ground state among collinear orders", "method": {"name": "r²SCAN", "program": "dft", "known_error": "On metals of V to Ni other than oxides and halides in our tests, it told rightly whether a magnet has a net moment or is an antiferromagnet in 82 of 96, made strong magnets' net moments 14% too large on average, and gave moments to 13 of 22 that have no magnetic order. Its competing phases and elements may have used any of our builds. Put on one zero, their energies agreed within 0.13 meV per atom in nine of ten, but about one magnetic run in fifty ended in another state."}, "notes": ["The moments are spins alone, and a site's is that within a sphere whose radius is about 0.4 of its atom's shortest bond.", "A label such as Cr1 counts that element's sites, in the structure's order.", "The values with spin–orbit coupling rest on a further run, with no atom moved and the spins started along c. All the others leave it out.", "The polarisation is averaged over about 0.1 eV.", "Moments that are too large can reverse the polarisation's sign, as they do in iron.", "r²SCAN puts the magnetic metals Cr, Fe and Co too low in energy beside many of their compounds, so one that has been made can seem unstable, most of all where that element is among its competing phases.", "In our tests r²SCAN made most magnetic metals' net moments too large, a few by over half. A weak moment can be several times too large, and even a large one may not be real."], "caution": "Some of these results are doubtful; see the notes after them.", "values": {"magnetic_order": "ferromagnetic", "kind_of_order_is_decided_in_this_method": true, "net_moment_μB_per_formula_unit": 9.53, "magnetisation_T": 0.46, "site_moments_μB": {"Ta": 0.03, "Cr1": 3.06, "Cr2": 3.26, "Pt2": -0.04, "Pt3": -0.07, "Pt5": -0.06}, "spin_polarisation_at_fermi_level_percent": 52, "with_spin_orbit": {"sizes_of_spin_moments_μB": {"Cr": {"from": 3.07, "to": 3.25}}, "net_spin_moment_μB_per_formula_unit": 9.35}, "without_it_on_the_same_k_points": {"sizes_of_spin_moments_μB": {"Cr": {"from": 3.06, "to": 3.26}}, "net_spin_moment_μB_per_formula_unit": 9.33}, "list_of_orders": [{"order": "parallel spins", "energy_meV_per_magnetic_atom": 0}, {"order": "spins opposed in none of the Cr1–Cr2 pairs at 3.82 Å, none of the Cr1–Cr1 pairs at 3.92 Å and all of the Cr2–Cr2 pairs at 8.02 Å", "energy_meV_per_magnetic_atom": 3.2}, {"order": "spins opposed in half of the Cr1–Cr2 pairs at 3.82 Å, none of the Cr1–Cr1 pairs at 3.92 Å and all of the Cr2–Cr2 pairs at 8.02 Å", "energy_meV_per_magnetic_atom": 24}, {"order": "spins opposed in all of the Cr1–Cr2 pairs at 3.82 Å, all of the Cr1–Cr1 pairs at 3.92 Å and all of the Cr2–Cr2 pairs at 8.02 Å", "energy_meV_per_magnetic_atom": 32}]}, "structure": {"cell": {"a": 3.922, "c": 15.654}, "sites": [["Ta", "1a", 0, 0, 0], ["Cr", "1b", 0, 0, 0.5], ["Cr", "2g", 0, 0, 0.2563], ["Pt", "1c", 0.5, 0.5, 0], ["Pt", "1d", 0.5, 0.5, 0.5], ["Pt", "2h", 0.5, 0.5, 0.251], ["Pt", "4i", 0, 0.5, 0.1245], ["Pt", "4i", 0, 0.5, 0.3769]], "relaxed_in": "r²SCAN", "starting_structure": "a guess, made by putting other elements into another crystal's structure, and relaxing or resizing it with learned potentials"}, "ground_state": {"method": "r²SCAN", "program": "dft", "energy_above_hull_meV_per_atom": 10}, "notes_on_the_results": {"notes": ["By their coarse meshes of k-points, the list's energies can be several meV off.", "This is the lowest state found from 15 collinear starts. The list's distances and energies, per Cr, are from rougher runs with fewer k-points, on the structure relaxed from parallel spins. With the full k-points, and relaxed only where that promised a gain, the best other state lies 5.1 meV per Cr higher. The list leaves out further states, from +25 up."]}}